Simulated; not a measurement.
{"series": "Cr on B's site in different crystals, at a charge of 0, as a scatterer of heat", "what_changes": "the host, in order of its own conductivity", "about": "These values are gathered from the members' own records, and the series may have further members that aren't given here. A pair of members is compared in the methods that have both. The methods disagree on it if two put it in opposite orders, each by more than any stated margin, and it's otherwise too close to tell if one is within that margin. Signs are counted likewise. A percentage is null where the mean size is within the margin. Agreement between methods doesn't show that they're right.", "quantities": [{"quantity": "the thermal resistivity that 1e20 defects per cm³ add at 300 K, in m K/kW", "methods_and_checks": ["Each value is from VASP's force constants in that method, our T-matrix for one defect, and phono3py's Boltzmann equation, with our own sum over the three lowest branches. HSE06 and PBEsol take part of their force constants from r²SCAN, so the three aren't independent. Scattering by free carriers is left out, and for dopants that give them the measured added resistivity is typically four times r²SCAN's. For other impurities r²SCAN's is typically off by a factor of 1.6, either way. Both missed our pass mark of 1.5. Defects nearly always lower the conductivity, so the tally of signs says little here."], "members": [{"member": "BP", "note": "It's rough in r²SCAN and PBEsol, for a reason that its own record gives.", "r²SCAN": 8.29, "PBEsol": 8.58}, {"member": "BAs", "note": "It's rough in r²SCAN and PBEsol, for a reason that its own record gives.", "r²SCAN": 15.5, "PBEsol": 15.4}], "agreement": {"PBEsol against r²SCAN": {"on_each_member's_sign": {"agree": 2, "disagree": 0}, "on_each_pair's_order": {"agree": 1, "disagree": 0}, "mean_difference": 0.095, "mean_absolute_difference_as_percent_of_the_mean_size": 1.6, "mean_absolute_difference_in_changes_between_members_as_percent_of_their_mean_size": 5.4}}}, {"quantity": "the fall in the conductivity, as a mean over directions, at 300 K with 1e20 defects per cm³, in per cent", "methods_and_checks": ["Each value is from VASP's force constants in that method, our T-matrix for one defect, and phono3py's Boltzmann equation, with our own sum over the three lowest branches. HSE06 and PBEsol take part of their force constants from r²SCAN, so the three aren't independent. Scattering by free carriers is left out, and for dopants that give them the measured added resistivity is typically four times r²SCAN's. For other impurities r²SCAN's is typically off by a factor of 1.6, either way. Both missed our pass mark of 1.5. Defects nearly always lower the conductivity, so the tally of signs says little here."], "members": [{"member": "BP", "note": "It's rough in r²SCAN and PBEsol, for a reason that its own record gives.", "r²SCAN": 78.9, "PBEsol": 80.3}, {"member": "BAs", "note": "It's rough in r²SCAN and PBEsol, for a reason that its own record gives.", "r²SCAN": 95.7, "PBEsol": 95.1}], "agreement": {"margin": 1.0, "PBEsol against r²SCAN": {"on_each_member's_sign": {"agree": 2, "disagree": 0}, "on_each_pair's_order": {"agree": 1, "disagree": 0}, "mean_difference": 0.4, "mean_absolute_difference_as_percent_of_the_mean_size": 1.1, "mean_absolute_difference_in_changes_between_members_as_percent_of_their_mean_size": 11.9}}}, {"quantity": "the guest's mean stiffness against being moved alone, as a change in per cent from that of the atom that it replaces", "methods_and_checks": ["Each value is from VASP's force constants in that method, our T-matrix for one defect, and phono3py's Boltzmann equation, with our own sum over the three lowest branches. HSE06 and PBEsol take part of their force constants from r²SCAN, so the three aren't independent. Scattering by free carriers is left out, and for dopants that give them the measured added resistivity is typically four times r²SCAN's. For other impurities r²SCAN's is typically off by a factor of 1.6, either way. Both missed our pass mark of 1.5."], "members": [{"member": "BP", "note": "It's rough in r²SCAN and PBEsol, for a reason that its own record gives.", "r²SCAN": -7.0, "PBEsol": -9.0}, {"member": "BAs", "note": "It's rough in r²SCAN and PBEsol, for a reason that its own record gives.", "r²SCAN": -1.0, "PBEsol": -3.0}], "agreement": {"margin": 2.0, "PBEsol against r²SCAN": {"on_each_member's_sign": {"agree": 1, "disagree": 0, "too_close_to_tell": 1}, "on_each_pair's_order": {"agree": 1, "disagree": 0}, "mean_difference": -2.0, "mean_absolute_difference_as_percent_of_the_mean_size": 50.0, "mean_absolute_difference_in_changes_between_members_as_percent_of_their_mean_size": 0.0}}}]}